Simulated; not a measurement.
{"formula": "PuSbOSe2", "space_group": "P4/nmm", "property": "one free layer's structure and bands, and the energy to peel it off the crystal", "method": {"name": "r²SCAN+rVV10", "program": "dft", "known_error": "Layers with moments or a Hubbard U are all but untested against measurement, and in our tests of r²SCAN+rVV10 on others its exfoliation energies lay within the wide scatter of measurements for three crystals and 35% under the one measurement for a fourth, and of gapless layers only graphene has been compared, whose work function it put 0.3 eV too low."}, "notes": ["The layer's values leave out spin–orbit coupling.", "The free layer keeps the order of spins that it has within the crystal, and no other was tried.", "r²SCAN can give a metal moments that the real one lacks, so the layer's may be false, and so may the bands that it has with them.", "With f moments and little or no gap, the free layer can settle with other f orbitals filled than the crystal has, which isn't checked directly, and which probably made an exfoliation energy about 75% too large in one test.", "The layer was relaxed with about 14 Å of vacuum between its images, keeping its symmetry, and wasn't tested for distortions or unstable vibrations. Its cell is converged to about 0.3% by its stress, with any steps made between relaxations in fixed cells.", "The space group and the ground state are the bulk crystal's, as are the sizes of the errors in the later notes, though their warnings about the method hold for the layer too.", "The remaining notes are on the crystal's structure and ground state.", "A partly filled 5f shell has several states in r²SCAN, and a calculation can end in one that is up to 0.1 eV per atom above the lowest, with another gap and another ranking of the magnetic orders.", "r²SCAN puts the filled 5f levels of plutonium too high and the empty ones too low, which can close a gap, and then makes its magnetic order unreliable.", "r²SCAN+rVV10 can give a metal moments that are too large, or that the real one lacks, and can choose the wrong order."], "caution": "Some of these results are doubtful; see the notes after them.", "structure": {"free_layer": {"layer_group_in_its_standard_setting": "pmaa", "cell": {"a": 5.65, "b": 5.654, "gamma": 90.0}, "columns": ["element", "x", "y", "height_Å", "moment_within_its_sphere_μB"], "atoms": [["Pu", 0.251, 0.5, -1.22, 4.28], ["Pu", 0.749, 0.0, -1.22, 4.28], ["Pu", 0.251, 0.0, 1.22, 4.28], ["Pu", 0.749, 0.5, 1.22, 4.28], ["Sb", 0.2472, 0.0, -5.192, 0.02], ["Sb", 0.7528, 0.5, -5.192, 0.02], ["Sb", 0.2472, 0.5, 5.192, 0.02], ["Sb", 0.7528, 0.0, 5.192, 0.02], ["O", 0.0, 0.25, 0.0, -0.04], ["O", 0.0, 0.75, 0.0, -0.04], ["O", 0.5, 0.25, 0.0, -0.05], ["O", 0.5, 0.75, 0.0, -0.05], ["Se", 0.2494, 0.5, -5.441, 0.0], ["Se", 0.7506, 0.0, -5.441, 0.0], ["Se", 0.2485, 0.0, -2.627, -0.04], ["Se", 0.7515, 0.5, -2.627, -0.04], ["Se", 0.2485, 0.5, 2.627, -0.04], ["Se", 0.7515, 0.0, 2.627, -0.04], ["Se", 0.2494, 0.0, 5.441, 0.0], ["Se", 0.7506, 0.5, 5.441, 0.0]], "relaxed_in": "r²SCAN+rVV10"}, "bulk_crystal": {"origin_choice": 2, "cell": {"a": 4.009, "c": 13.883}, "sites": [["Pu", "2c", 0.25, 0.25, 0.0876], ["Sb", "2c", 0.25, 0.25, 0.6253], ["O", "2a", 0.75, 0.25, 0], ["Se", "2c", 0.25, 0.25, 0.3854], ["Se", "2c", 0.25, 0.25, 0.8129]], "relaxed_in": "r²SCAN+rVV10", "starting_structure": "a calculated one from the Alexandria database"}}, "values": {"exfoliation_energy_meV_per_Å2": 34.6, "exfoliation_energy_meV_per_atom": 56, "layer_band_gap_eV": 0.0, "layer_states_at_fermi_level_per_eV_per_atom": 0.47, "layer_work_function_eV": 4.35, "layer_magnetic_order": "ferromagnetic", "layer_net_moment_μB_per_formula_unit": 4.88, "layer_thickness_between_outermost_nuclei_Å": 10.88, "layer_strain_when_freed_percent": -0.3, "layer_spacing_in_the_crystal_Å": 13.88, "shortest_contact_between_layers_Å": 3.33}, "ground_state": {"method": "r²SCAN+rVV10", "program": "dft", "energy_above_hull_meV_per_atom": 6, "magnetic_order": "ferromagnetic", "kind_of_order_is_decided_in_this_method": false}, "notes_on_the_results": {"notes": ["The crystal's layers may have a better stacking, from which peeling would take more, but the search for it didn't settle.", "The shortest contact between the crystal's layers is Sb–Se, which may be partly a chemical bond, unlike those in the van der Waals crystals of our tests.", "The remaining notes are on the crystal's structure and ground state.", "The ground state's moments on plutonium are the spins alone, without the orbital moments that spin–orbit coupling brings. The real moments on plutonium, and their order, may be quite different, or they may vanish.", "The magnetic order is undecided, since an order that lay near or below parallel spins in rougher runs has no final run on this structure."]}, "run_times": {"this_property": ["r²SCAN+rVV10 single point (40 atoms, 250 k-points, spin-polarised): 48 min on 16 vCPUs (Intel Xeon).", "r²SCAN+rVV10 single point, 4 runs (spin-polarised): from 6.8 min (20 atoms, 100 k-points, cell with vacuum) to 40 min (40 atoms, 50 k-points, cell with vacuum) on 32 vCPUs, summing to 76 min.", "r²SCAN+rVV10 relaxation in a fixed cell, 4 runs (40 atoms, 50 k-points, spin-polarised, cell with vacuum): from 18 min (4 steps) to 41 min (9 steps) on 16 vCPUs (AMD EPYC), summing to 1.7 h.", "r²SCAN+rVV10 single point, with its SCF unconverged, 2 runs (40 atoms, 250 k-points, spin-polarised): 99 min to 3.1 h each on 32 vCPUs (AMD EPYC).", "r²SCAN+rVV10 single point, out of memory (40 atoms, 250 k-points, spin-polarised): 2 s on 32 vCPUs (AMD EPYC).", "r²SCAN+rVV10 single point with band energies, 6 runs (20 atoms, 100 k-points, spin-polarised, cell with vacuum): from 7.3 min (bands at 14 k-points) to 15 min (bands at 24 k-points) on 32 vCPUs, summing to 67 min.", "Together these used 270 vCPU-hours."]}}